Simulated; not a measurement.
{"formula": "Y3Cu4As4O2", "space_group": "I4/mmm", "property": "electric field gradients and quadrupole couplings", "method": {"name": "r²SCAN", "program": "dft", "known_error": "In our tests on 74 crystals, 83 quadrupole couplings of various elements lay typically 10% from the measured ones, and within 25% four times in five, though small ones can be far off."}, "notes": ["The gradients are for atoms at rest. Vzz is the tensor's principal value of largest size. A coupling is the size of eQVzz/h, for the isotope's tabulated quadrupole moment Q (Stone, IAEA, INDC(NDS)-0833, 2021). A site's number counts its element's sites in the structure's order."], "structure": {"cell": {"a": 3.924, "c": 27.949}, "sites": [["Y", "2a", 0, 0, 0], ["Y", "4e", 0, 0, 0.289], ["Cu", "8g", 0, 0.5, 0.0999], ["As", "4e", 0, 0, 0.1499], ["As", "4e", 0, 0, 0.4536], ["O", "4d", 0, 0.5, 0.25]], "relaxed_in": "r²SCAN", "starting_structure": "a guess, made by putting other elements into a structure that a learned potential had relaxed, and scaling its cell"}, "values": {"sites": {"Y1": {"Vzz_1e21_V_per_m2": 2.81, "asymmetry": 0.0}, "Y2": {"Vzz_1e21_V_per_m2": 7.86, "asymmetry": 0.0}, "Cu": {"Vzz_1e21_V_per_m2": -3.63, "asymmetry": 0.3, "Vzz_axis": "at right angles to c", "isotope": "63Cu", "quadrupole_coupling_size_MHz": 19.3, "highest_NQR_line_MHz": 9.81}, "As1": {"Vzz_1e21_V_per_m2": -2.89, "asymmetry": 0.0, "isotope": "75As", "quadrupole_coupling_size_MHz": 21.8, "highest_NQR_line_MHz": 10.9}, "As2": {"Vzz_1e21_V_per_m2": 16.2, "asymmetry": 0.0, "isotope": "75As", "quadrupole_coupling_size_MHz": 122, "highest_NQR_line_MHz": 60.8}, "O": {"Vzz_1e21_V_per_m2": 0.86, "asymmetry": 0.0, "isotope": "17O", "quadrupole_coupling_size_MHz": 0.532, "highest_NQR_line_MHz": 0.16}}}, "ground_state": {"method": "r²SCAN", "program": "dft", "energy_above_hull_meV_per_atom": 33, "magnetic_order": "none"}, "notes_on_the_results": {"notes": ["By Löwdin's projections, Cu's d orbitals hold 9.73 electrons, and dxy + dx²−y² − (dxz + dyz)/2 − dz² is −0.01, with z along the axis of Vzz. These counts move charge from anions to cations, so they compare only between sites with like neighbours, and to about 0.03 electron. A positive imbalance makes Vzz more positive, but uneven p orbitals, which aren't counted, often outweigh it.", "At Y1, Y2, As1, As2 and O, a coarser mesh of k-points may change the gradient by up to a quarter, or by 0.04 × 10²¹ V/m² where it is small."]}, "run_times": {"this_property": ["r²SCAN single point with electric field gradients (13 atoms, 1,024 k-points): 27 s on 16 vCPUs (Intel Xeon).", "r²SCAN single point with electric field gradients (13 atoms, 400 k-points): 44 s on 4 vCPUs (Intel Xeon).", "r²SCAN single point (13 atoms, 400 k-points): 51 s on 4 vCPUs (Intel Xeon).", "Together these used 14 vCPU-minutes."]}}